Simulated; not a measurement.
{"property": "capture of carriers at a defect's level", "host": "monoclinic HfO₂", "formula": "HfO2", "space_group": "P2_1/c", "defect": "Ca on a site of Hf next to a vacancy of O", "symbol": "Ca_Hf–v_O", "level": "(+2/+1)", "lies_on": "site 2 of O's 2 kinds (3 Hf at a mean 2.08 Å in the crystal)", "method": "Every value is calculated by DFT, and not measured, in our plane-wave PAW DFT code. Each is under its method's name: the screened hybrid HSE06; DD-r²SCAN, which is r²SCAN with a share of 1/ε∞ = 0.22 of unscreened exact exchange; the middle-range hybrid HISS; or plain r²SCAN, whose gap is too narrow. The cell has 144 sites, on r²SCAN's lattice, with one mean-value k-point and smooth cutoffs centred on 510 eV (HSE06 and HISS) and 540 eV (DD-r²SCAN and r²SCAN). Each charge's start came from a search of many sites, shapes and spins in r²SCAN and HSE06, on an earlier build. HSE06 relaxed those starts. To find two states that a downhill path joins, one charge's structure is then given the other charge and relaxed. Each method relaxed both states at those spins, and followed each along the line through the minima, with closed shells kept unpolarised. Lower electronic states were searched for at both minima's structures, and not at the other points. The points take a looser SCF tolerance than the default, which moved a test's energy by under 0.2 meV. Where the carrier leaves its orbital on the defect, the difference of the two curves is extended as a straight line. Levels have Kumagai and Oba's correction (Phys. Rev. B 89, 195205), and count from that method's own band edges. The ions beyond the cell are added, as a second vibration that a point charge displaces, to the relaxation energies, Huang–Rhys factors, light, barriers and cross-sections. Cross-sections follow Alkauskas, Yan and Van de Walle (Phys. Rev. B 90, 075202), on each method's anharmonic curves. All take HSE06's electron–phonon coupling with the bands within 26 meV of the edge, uncorrected for the cell's charge, and a point charge's Sommerfeld factor at HSE06's harmonic mean mass. That analysis is by our own code. There is no spin–orbit coupling, dispersion term, vibrational entropy or narrowing of the gap by vibrations.", "lab_check": {"result": "This kind missed most of the marks that were set before it was compared with measurements. Only its levels passed. The figures are HSE06's, mostly for Si, Ge and GaN, and no gate oxide or silicon nitride was checked.", "levels": "Passed in HSE06 and DD-r²SCAN, and missed in the other two. 55 of 57 were found, and missed by 0.13 eV on average (10% of the gap), and by up to 0.67. DD-r²SCAN's missed by 0.13, HISS's by 0.18 and r²SCAN's by 0.28. Differences within a host missed by 0.14 eV, which is 90% of their mean size, though those over 0.2 eV had the right sign in 93% of pairs. The only three in oxides (Ga₂O₃ and ZnO) were all about 0.4 eV too shallow (34 to 71% of their depth). HSE06's gaps of GaN and AlN are 8% too narrow, and the other hybrids' 5 to 16% too wide. Oxides' gaps may be further off.", "relaxation_energies": "Missed. 20 were too large by 0.17 eV on average (53% of the measured mean), as an offset and not a factor, and the other hybrids' were larger still. In GaN about 0.07 eV of that comes from how the measured ones are defined. Changes within a host were good to 28%, and those over 0.1 eV had the right sign in 96% of pairs. Ten phonon energies were 37% too low, largely as they leave out the ions beyond the cell.", "light": "Missed. All 16 energies were too low, by 0.45 eV on average (17%; DD-r²SCAN's missed by 12% and HISS's by 11%) and by up to 1.3 in ZnO, though changes over 0.2 eV within a host all had the right sign. Ten widths in GaN were within 11% on average, but their order was unreliable.", "cross_sections": "Missed badly. 30 of 44 got a value. The 16 that release under three times their relaxation energy were off by a median factor of 10, and by up to 10⁵. The other 14 were off by a median factor of about 6,000, and by up to 10¹⁰ or more, nearly all too low, as were all 7 at attractive centres.", "barriers": "Missed. The cross-sections' own had a value for only 11, which missed by 0.02 eV on average, or as much as their size. Of the 16 classical barriers on the curves, 8 were under 0.1 eV, and the rest were 0.12 to 2.3 eV. So a high barrier or a small cross-section here doesn't show that the real capture is slow."}, "known_error": "A random sample, of 69 levels of 25 defects, was repeated in HSE06 in a cell about twice as large, at one k-point. In gaps over 2 eV the levels moved by 0.3% of the gap on average, the relaxation energies by 1.5% of their mean and the barriers by 5% of theirs. In narrower gaps those were 1.3%, 7% and 27%, the last mostly in a few cases. Cross-sections typically moved under twofold, but at worst by over 10⁵ (in Ge). By the later, fuller set of those repeats, about one in nine distances between the minima, and one in seven Huang–Rhys factors, moved by 10% or more. Searching 26 crossings in all coordinates changed their barriers by about 20% of their mean, and lowered 5 by over 0.1 eV. In a small cell, VASP's HSE06 repeated 172 sums of the two relaxation energies to 0.3% of their mean in the wider gaps, and to 0.5% in the narrower. In one more it ended in another electronic state, and was 55% higher. A barrier that rests on an extended curve is rough. Searching 61 defects again, with three times the random moves, found a lower state at 7 of their 183 stable charges (4%).", "definitions": "Q is the mass-weighted distance along the straight line from the higher charge's minimum (x = 0) to the lower's (x = 1). A charge's relaxation energy is its energy at the other's structure above its own minimum. Its phonon energy is from the cell's curvature along Q about that minimum, and its Huang–Rhys factor counts the phonons in its relaxation. A barrier on the curves is the least classical energy at which the two states meet, with the carrier at its band's edge. Tunnelling or a crossing off the line can make a real activation energy far lower, and a repulsive centre's field adds to it. Marcus's is (released − λ)²/4λ, for the mean relaxation energy λ, where the two are within twofold. A capture is inverted if it releases more than the final charge's relaxation energy. Light's energies are vertical ones, between the level and that band's edge. They're given where they lie in the gap and both charges keep the carrier on the defect, and don't show that it glows. A width is at half height, for a Gaussian. It takes one vibration along the line for all those in the cell, and so is narrower than they would give wherever soft and stiff ones both take part. A cross-section is for direct capture by many phonons alone, into one final structure, and is the coefficient over √(3kT/m), with the density-of-states mass. It leaves out capture through excited or hydrogen-like states, other vibrations, Auger capture and light, so a real one can be far larger. The carrier is taken to be in its band, though many oxides trap holes by themselves. A host's atom between the sites, with an empty site beside it, has sometimes just swung aside by about 1 Å, with its bonds whole. A small v is a vacancy.", "notes_with_values_in_HSE06_unless_they_name_another_method": ["In this host HSE06 traps a hole with no defect, about 0.11 eV from its band's edge. So a defect binds one only by as much as its level is deeper than that.", "Some of these results are doubtful; see the notes after them."], "band_gap_eV": {"HSE06": 5.72, "DD-r²SCAN": 6.58, "HISS": 6.58, "r²SCAN": 4.59}, "level_above_valence_band_eV": {"HSE06": 3.91, "DD-r²SCAN": 4.3, "HISS": 4.52, "r²SCAN": 0.3}, "distance_between_the_minima_u½Å": {"HSE06": 3.47, "DD-r²SCAN": 3.48, "HISS": 3.51, "r²SCAN": 6.39}, "longest_move_of_an_atom_Å": {"HSE06": 0.16, "DD-r²SCAN": 0.17, "HISS": 0.17, "r²SCAN": 1.24}, "part_of_each_relaxation_energy_from_ions_beyond_the_cell_eV": 0.28, "states": [{"charge": 2, "net_spin_μB": 0, "structure_in_HSE06": "One Ca lies on a 7-fold site of Hf, with 6 O at 2.20 to 2.38 Å. One O lies between the sites, with 1 O at 1.45 Å, 2 Hf at 2.14 to 2.57 Å and 1 Ca at 2.38 Å. A 3-fold site of O is empty, 2.19 Å from the Ca and 2.58 Å from the O. A 3-fold site of O is empty, 2.04 Å from the Ca and 1.29 Å from the O. The two empty sites are 2.83 Å apart. Those two atoms are 2.38 Å apart.", "relaxation_is_a_rough_one_from_an_extended_curve_in": "r²SCAN", "relaxation_energy_eV": {"HSE06": 1.19, "DD-r²SCAN": 1.23, "HISS": 1.28}, "phonon_energy_meV": {"HSE06": 25, "DD-r²SCAN": 26, "HISS": 26, "r²SCAN": 64}, "Huang_Rhys_factor": {"HSE06": 39.0, "DD-r²SCAN": 40.0, "HISS": 42.0, "r²SCAN": 55.0}}, {"charge": 1, "net_spin_μB": 1, "structure_in_HSE06": "One Ca lies on a 7-fold site of Hf, with 6 O at 2.23 to 2.41 Å. One O lies between the sites, with 1 O at 1.45 Å, 2 Hf at 2.15 to 2.47 Å and 1 Ca at 2.41 Å. A 3-fold site of O is empty, 2.07 Å from the Ca and 2.63 Å from the O. A 3-fold site of O is empty, 2.03 Å from the Ca and 1.39 Å from the O. The two empty sites are 2.83 Å apart. Those two atoms are 2.41 Å apart.", "relaxation_energy_eV": {"HSE06": 1.13, "DD-r²SCAN": 1.18, "HISS": 1.24, "r²SCAN": 3.69}, "phonon_energy_meV": {"HSE06": 25, "DD-r²SCAN": 26, "HISS": 26, "r²SCAN": 42}, "Huang_Rhys_factor": {"HSE06": 37.0, "DD-r²SCAN": 38.0, "HISS": 40.0, "r²SCAN": 85.0}}], "electron_capture": {"reaction": "Ca_Hf–v_O(+2) + e⁻ → Ca_Hf–v_O(+1)", "centre": "attractive", "energy_released_eV": {"HSE06": 1.81, "DD-r²SCAN": 2.28, "HISS": 2.05, "r²SCAN": 4.28}, "barrier_rests_on_an_extended_curve_in": "HSE06, DD-r²SCAN, HISS and r²SCAN", "barrier_on_the_curves_eV": {"r²SCAN": 0.01}, "Marcus's_barrier_eV": {"HSE06": 0.09, "DD-r²SCAN": 0.24, "HISS": 0.12, "r²SCAN": 0.03}, "emitted_light_eV": {"HSE06": 0.68, "DD-r²SCAN": 1.1, "HISS": 0.81, "r²SCAN": 0.59}, "its_width_at_0_K_eV": {"HSE06": 0.47, "DD-r²SCAN": 0.49, "HISS": 0.5}, "absorbed_light_that_frees_the_carrier_eV": {"HSE06": 3.0, "DD-r²SCAN": 3.51, "HISS": 3.34}, "doubts_on_the_cross_section": "An attractive centre often captures much faster through its hydrogen-like states.", "direct_multiphonon_cross_section_at_300_K_cm²": {"HSE06": 4.2e-15, "DD-r²SCAN": 7e-17, "HISS": 2.1e-15}, "its_range_among_the_hybrids_in_decades": 1.8, "in_HSE06": {"coupling_eV_per_u½Å": 0.011, "coupling_taken_at": "Ca_Hf–v_O(+1)", "Sommerfeld_factor_at_300_K": 21.0, "coefficient_at_300_K_cm³_per_s": 3.9e-08, "cross_section_cm²": {"150 K": 3.6e-15, "450 K": 5.4e-15}, "its_activation_energy_near_300_K_eV": 0.01}}, "hole_capture": {"reaction": "Ca_Hf–v_O(+1) + h⁺ → Ca_Hf–v_O(+2)", "centre": "repulsive", "energy_released_eV": {"HSE06": 3.91, "DD-r²SCAN": 4.3, "HISS": 4.52, "r²SCAN": 0.3}, "Marcus's_barrier_eV": {"HSE06": 1.62, "DD-r²SCAN": 1.98, "HISS": 2.1, "r²SCAN": 0.77}, "emitted_light_eV": {"HSE06": 2.72, "DD-r²SCAN": 3.07, "HISS": 3.24}, "its_width_at_0_K_eV": {"HSE06": 0.51, "DD-r²SCAN": 0.51, "HISS": 0.52}, "absorbed_light_that_frees_the_carrier_eV": {"HSE06": 5.04, "DD-r²SCAN": 5.48, "HISS": 5.77, "r²SCAN": 3.99}, "doubts_on_the_cross_section": "In HSE06 the capture releases over three times its relaxation energy, where one vibration gives far too little, and other routes usually take over.", "direct_multiphonon_cross_section_at_300_K_cm²": {"HSE06": "under 1e-24", "DD-r²SCAN": "under 1e-24", "HISS": "under 1e-24"}, "in_HSE06": {"coupling_eV_per_u½Å": 0.0052, "coupling_taken_at": "Ca_Hf–v_O(+2)", "Sommerfeld_factor_at_300_K": 0.0014}}, "agreement_between_methods": {"the_level_lies": {"in the gap's upper half": "HSE06, DD-r²SCAN and HISS", "in the gap's lower half": "r²SCAN"}, "the_lower_barrier_on_the_curves_is": {"the electron's": "HSE06, DD-r²SCAN, HISS and r²SCAN"}, "the_electron's_capture_is": {"inverted": "HSE06, DD-r²SCAN, HISS and r²SCAN"}, "the_hole's_capture_is": {"inverted": "HSE06, DD-r²SCAN and HISS", "not inverted": "r²SCAN"}, "range_of_λ_among_the_hybrids_as_percent_of_its_mean": 8}, "atoms_in_HSE06": {"orbital_that_takes_the_carrier": "By Löwdin's projections at x = 0.5 and one k-point, which can make like atoms differ, it has 38% on Hf2 (mostly d), 26% on Hf4 (mostly d) and 10% on Ca1 (mostly s), and 3% on the half of the atoms that is furthest from the defect.", "bonds_and_near_distances_that_change_most_Å_from_+2_to_+1": ["Hf2–Ca1 4.288 → 4.030", "Hf4–Hf2 3.656 → 3.422", "Hf4–Ca1 3.676 → 3.483", "Hf5–O1 2.571 → 2.467", "Hf7–O9 2.170 → 2.071", "Hf2–O11 2.113 → 2.206", "Hf2–O10 2.021 → 2.105", "O5–Ca1 2.250 → 2.332", "Hf6–O7 2.224 → 2.156"], "shortest_distances_between_a_vacancy's_neighbours_Å": ["Hf–Ca 3.47 → 3.47 (3.31 in the perfect crystal)", "Hf–Hf 3.66 → 3.42 (3.31 in the perfect crystal)", "Hf–Ca 3.68 → 3.48 (3.41 in the perfect crystal)", "Hf–Hf 3.72 → 3.73 (3.41 in the perfect crystal)", "Hf–Ca 4.03 → 4.04 (3.91 in the perfect crystal)", "Hf–Ca 4.29 → 4.03 (3.91 in the perfect crystal)"], "columns": "atom | place at x = 0, in Å from the defect's middle | move to x = 1, in Å | moments at x = 0 and 1, in μB | Bader charges likewise", "nearest_atoms": ["Ca1 | -1.27 0.01 0.35 | 0.07 0.09 -0.05 | 0.00 0.12 | 1.59 1.57", "O1 | 0.76 -0.77 -0.63 | 0.04 -0.03 -0.10 | 0.00 0.02 | -0.72 -0.72", "O2 | 0.79 -1.58 -1.83 | 0.05 -0.09 -0.06 | 0.00 0.01 | -0.77 -0.77", "Hf1 | 1.79 -2.57 -0.10 | 0.01 -0.01 -0.01 | 0.00 0.00 | 2.74 2.73", "O3 | -1.98 -1.44 -1.15 | 0.03 0.01 -0.01 | 0.00 0.00 | -1.39 -1.39", "O4 | -0.27 0.92 2.11 | -0.05 -0.06 0.10 | 0.00 0.02 | -1.38 -1.38", "O5 | -2.39 -1.48 1.60 | 0.03 0.02 -0.02 | 0.00 0.00 | -1.40 -1.40", "O6 | 2.58 -1.36 1.50 | 0.00 -0.01 -0.01 | 0.00 0.00 | -1.42 -1.42", "Hf2 | 1.91 2.86 -0.03 | -0.15 -0.06 -0.04 | 0.00 0.34 | 2.72 2.39", "Hf3 | 1.30 -0.16 2.67 | 0.01 0.00 0.01 | 0.00 0.01 | 2.73 2.73", "O8 | -2.84 1.32 1.42 | 0.01 0.01 0.00 | 0.00 0.00 | -1.41 -1.41", "Hf4 | -0.83 2.40 -2.41 | 0.05 -0.04 0.09 | 0.00 0.26 | 2.74 2.54", "O9 | 0.92 3.32 -1.80 | 0.03 0.08 -0.11 | 0.00 0.03 | -1.38 -1.40", "Hf6 | -2.98 -0.28 -2.67 | 0.00 0.01 0.00 | 0.00 0.01 | 2.78 2.77", "O10 | 3.31 3.93 -1.03 | -0.03 -0.03 -0.01 | 0.00 0.01 | -1.38 -1.39", "O11 | 2.88 3.83 1.57 | -0.04 -0.03 -0.01 | 0.00 0.01 | -1.40 -1.41", "Hf7 | 2.13 4.90 -2.66 | 0.02 0.01 -0.01 | 0.00 0.01 | 2.79 2.77"]}, "curves_in_HSE06": {"columns": "x | Q in u½Å | the cell's energy in eV above its own minimum, of Ca_Hf–v_O(+2) | of Ca_Hf–v_O(+1). Brackets mark a point that the curve leaves out, as one charge's electrons are changing their state there or before it, and a dash one that wasn't obtained.", "points": ["-1.67 | -5.79 | 2.603 | –", "-1.23 | -4.27 | 1.402 | –", "-0.81 | -2.80 | 0.602 | –", "-0.39 | -1.36 | 0.141 | (1.418)", "0.00 | 0.00 | 0.000 | 0.848", "0.25 | 0.87 | 0.057 | 0.491", "0.75 | 2.60 | 0.512 | 0.057", "1.00 | 3.47 | 0.908 | 0.000", "1.40 | 4.84 | 1.764 | 0.146", "1.80 | 6.24 | 2.929 | 0.607", "2.20 | 7.65 | 4.393 | 1.407", "2.62 | 9.11 | 6.208 | 2.608"]}, "host_crystal": {"primitive_cell_Å": ["5.1136 0.0000 -0.0068", "0.0000 5.1816 0.0000", "-0.8647 0.0000 5.2237"], "supercell_matrix": [[-1, 2, -1], [1, 2, 1], [2, -1, -1]], "nearest_image_Å": 12.4, "means_over_directions_in_r²SCAN": {"optical_permittivity": 4.55, "static_permittivity": 17.6, "mean_longitudinal_optical_phonon_meV": 83}, "masses_of_one_band_and_valley_in_HSE06": {"electron": {"density_of_states": 1.6, "harmonic_mean": 1.3}, "hole": {"density_of_states": 3.1, "harmonic_mean": 2.7}}}, "notes_on_the_results": {"notes_with_values_in_HSE06_unless_they_name_another_method": ["This Ca_Hf–v_O(+1) lies 2.82 eV above the lowest that was found at that charge, and so is metastable. The level between the two charges' lowest states is at 1.09 eV from the valence band's edge.", "Ca_Hf–v_O(+1) is never the lowest charge (a negative U), by at least 0.26 eV: +2 and 0 are equal at 0.83 eV from the valence band's edge.", "In r²SCAN an atom ended over 0.25 Å from its start, so the values are for another structure than HSE06's.", "In r²SCAN the carrier changes its orbital on the defect between the minima. The curves keep to one orbital, so barriers beyond that change are less sure.", "In r²SCAN an atom moves by over 0.6 Å, so one straight vibration describes the change only roughly."]}, "run_times": ["HSE06 relaxation and search for lower electronic states in our DFT code, 4 runs (143 atoms): 29 to 111 s each on one H100.", "HSE06 in our DFT code: both charges' relaxations, the points of both curves, and the searches for lower electronic states (143 atoms): 201 s on one H100.", "HSE06 relaxation of the perfect supercell, and band edges in the primitive cell, in our DFT code (144 atoms): 19 s on one H200.", "HSE06 electron–phonon couplings with the band edges in our DFT code (143 atoms): 152 s on one H100.", "DD-r²SCAN in our DFT code: both charges' relaxations, the points of both curves, and the searches for lower electronic states (143 atoms): 254 s on one H100.", "DD-r²SCAN relaxation of the perfect supercell, and band edges in the primitive cell, in our DFT code (144 atoms): 17 s on one H200.", "HISS in our DFT code: both charges' relaxations, the points of both curves, and the searches for lower electronic states (143 atoms): 270 s on one H100.", "HISS relaxation of the perfect supercell, and band edges in the primitive cell, in our DFT code (144 atoms): 49 s on one H200.", "r²SCAN in our DFT code: both charges' relaxations, the points of both curves, and the searches for lower electronic states (143 atoms): 2,238 s on 32 vCPUs (AMD EPYC 9755).", "r²SCAN relaxation of the perfect supercell, and band edges in the primitive cell, in our DFT code (144 atoms): 20 s on 32 vCPUs (AMD EPYC)."]}